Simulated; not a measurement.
{"series": "A molecule breaks one of a surface atom's bonds (the etchant: HF; the surface: Ge(110), with one H on each top Ge atom; the site: 1; the bond: to *Ge (a back bond); the atom's end groups: H; the atom's bonds to the solid: 3)", "what_changes": "the proton's relay", "about": "These values are gathered from the members' own records, and the series may have further members that aren't given here. A pair of members is compared in the methods that have both. The methods disagree on it if two put it in opposite orders, each by more than any stated margin, and it's otherwise too close to tell if one is within that margin. Signs are counted likewise. A percentage is null where the mean size is within the margin. Agreement between methods doesn't show that they're right.", "quantities": [{"quantity": "the barrier from the lowest earlier minimum on the surface to the saddle, in eV", "methods_and_checks": ["Plane-wave PAW DFT on slabs in VASP 6.6.1, with no zero-point terms. A learned potential proposed the structures, r²SCAN+rVV10 converged them, and any other method is a single point on those. Where 17 saddles from the same search were set against experiments, mostly for small molecules on silicon and metals, r²SCAN+rVV10's energy from the gas was off by 0.38 eV on average (70% of their mean size), and too low in 16. Against seven measured activation energies of eliminations from silanes, halodisilanes and germanes in the gas, r²SCAN+rVV10 with zero-point terms was off by 0.18 eV on average (8%), and missed our mark on the changes between like reactions (0.28 eV off, or about 100% of their mean size). On those molecules ωB97M-V (7%) and CCSD(T) (5%) met our marks. The highest step of one atom's removal didn't predict the measured activation energies of eight whole etches of Si and SiO₂, and missed our mark. Three of those, all by halogens or their atoms, had a stage for which no path to a stable product was found, and the other five were off by 0.8 eV on average (about 80%). These checks, and any counts of repeated searches, are from calculations in our DFT code, another code. The quickest 26 of 28 steps that were searched afresh in both codes had the same sort of outcome, though in one a search found only a part of the path. Their r²SCAN+rVV10 barriers and other energies differed by a mean 0.018 eV (under 2%), and by at most 0.05 eV but for two reaction energies (0.13 and 0.28 eV), whose searches probably found different products. The other 2 weren't compared. RPBE has no dispersion term, so can put a state that dispersion binds, as it does a large adsorbed molecule, far too high. The methods' agreement is therefore also counted without it. A value “on a cluster” is a hybrid's on the slab, corrected to the named method on a cluster that is cut from it, and so isn't independent of that hybrid's."], "members": [{"member": "H₂O", "r²SCAN+rVV10": 1.69, "HSE06-D3(BJ)": 1.83, "rev-vdW-DF2": 1.49, "RPBE": 1.85, "ωB97M-V on a cluster": 1.86}, {"member": "none", "r²SCAN+rVV10": 1.73, "HSE06-D3(BJ)": 1.86, "rev-vdW-DF2": 1.59, "RPBE": 1.77, "ωB97M-V on a cluster": 1.93}], "agreement": {"margin": 0.03, "all methods but RPBE and ωB97M-V on a cluster": {"on_each_member's_sign": {"agree": 2, "disagree": 0}, "on_each_pair's_order": {"agree": 0, "disagree": 0, "too_close_to_tell": 1}}, "all methods": {"on_each_member's_sign": {"agree": 2, "disagree": 0}, "on_each_pair's_order": {"agree": 0, "disagree": 1}}, "HSE06-D3(BJ) against r²SCAN+rVV10": {"on_each_member's_sign": {"agree": 2, "disagree": 0}, "on_each_pair's_order": {"agree": 0, "disagree": 0, "too_close_to_tell": 1}, "mean_difference": 0.135, "mean_absolute_difference_as_percent_of_the_mean_size": 7.9, "mean_absolute_difference_in_changes_between_members_as_percent_of_their_mean_size": 25.0}, "rev-vdW-DF2 against r²SCAN+rVV10": {"on_each_member's_sign": {"agree": 2, "disagree": 0}, "on_each_pair's_order": {"agree": 1, "disagree": 0}, "mean_difference": -0.17, "mean_absolute_difference_as_percent_of_the_mean_size": 9.9, "mean_absolute_difference_in_changes_between_members_as_percent_of_their_mean_size": 150.0}, "RPBE against r²SCAN+rVV10": {"on_each_member's_sign": {"agree": 2, "disagree": 0}, "on_each_pair's_order": {"agree": 0, "disagree": 1}, "mean_difference": 0.1, "mean_absolute_difference_as_percent_of_the_mean_size": 5.8, "mean_absolute_difference_in_changes_between_members_as_percent_of_their_mean_size": 300.0}, "ωB97M-V on a cluster against r²SCAN+rVV10": {"on_each_member's_sign": {"agree": 2, "disagree": 0}, "on_each_pair's_order": {"agree": 1, "disagree": 0}, "mean_difference": 0.185, "mean_absolute_difference_as_percent_of_the_mean_size": 10.8, "mean_absolute_difference_in_changes_between_members_as_percent_of_their_mean_size": 75.0}}}, {"quantity": "the largest rise on the whole way from the reactants to the products, any desorption included, in eV", "methods_and_checks": ["Plane-wave PAW DFT on slabs in VASP 6.6.1, with no zero-point terms. A learned potential proposed the structures, r²SCAN+rVV10 converged them, and any other method is a single point on those. Where 17 saddles from the same search were set against experiments, mostly for small molecules on silicon and metals, r²SCAN+rVV10's energy from the gas was off by 0.38 eV on average (70% of their mean size), and too low in 16. Against seven measured activation energies of eliminations from silanes, halodisilanes and germanes in the gas, r²SCAN+rVV10 with zero-point terms was off by 0.18 eV on average (8%), and missed our mark on the changes between like reactions (0.28 eV off, or about 100% of their mean size). On those molecules ωB97M-V (7%) and CCSD(T) (5%) met our marks. The highest step of one atom's removal didn't predict the measured activation energies of eight whole etches of Si and SiO₂, and missed our mark. Three of those, all by halogens or their atoms, had a stage for which no path to a stable product was found, and the other five were off by 0.8 eV on average (about 80%). These checks, and any counts of repeated searches, are from calculations in our DFT code, another code. The quickest 26 of 28 steps that were searched afresh in both codes had the same sort of outcome, though in one a search found only a part of the path. Their r²SCAN+rVV10 barriers and other energies differed by a mean 0.018 eV (under 2%), and by at most 0.05 eV but for two reaction energies (0.13 and 0.28 eV), whose searches probably found different products. The other 2 weren't compared. RPBE has no dispersion term, so can put a state that dispersion binds, as it does a large adsorbed molecule, far too high. The methods' agreement is therefore also counted without it. A value “on a cluster” is a hybrid's on the slab, corrected to the named method on a cluster that is cut from it, and so isn't independent of that hybrid's."], "members": [{"member": "H₂O", "r²SCAN+rVV10": 1.69, "HSE06-D3(BJ)": 1.83, "rev-vdW-DF2": 1.49, "RPBE": 1.85, "ωB97M-V on a cluster": 1.86}, {"member": "none", "r²SCAN+rVV10": 1.73, "HSE06-D3(BJ)": 1.86, "rev-vdW-DF2": 1.59, "RPBE": 1.77, "ωB97M-V on a cluster": 1.93}], "agreement": {"margin": 0.03, "all methods but RPBE and ωB97M-V on a cluster": {"on_each_member's_sign": {"agree": 2, "disagree": 0}, "on_each_pair's_order": {"agree": 0, "disagree": 0, "too_close_to_tell": 1}}, "all methods": {"on_each_member's_sign": {"agree": 2, "disagree": 0}, "on_each_pair's_order": {"agree": 0, "disagree": 1}}, "HSE06-D3(BJ) against r²SCAN+rVV10": {"on_each_member's_sign": {"agree": 2, "disagree": 0}, "on_each_pair's_order": {"agree": 0, "disagree": 0, "too_close_to_tell": 1}, "mean_difference": 0.135, "mean_absolute_difference_as_percent_of_the_mean_size": 7.9, "mean_absolute_difference_in_changes_between_members_as_percent_of_their_mean_size": 25.0}, "rev-vdW-DF2 against r²SCAN+rVV10": {"on_each_member's_sign": {"agree": 2, "disagree": 0}, "on_each_pair's_order": {"agree": 1, "disagree": 0}, "mean_difference": -0.17, "mean_absolute_difference_as_percent_of_the_mean_size": 9.9, "mean_absolute_difference_in_changes_between_members_as_percent_of_their_mean_size": 150.0}, "RPBE against r²SCAN+rVV10": {"on_each_member's_sign": {"agree": 2, "disagree": 0}, "on_each_pair's_order": {"agree": 0, "disagree": 1}, "mean_difference": 0.1, "mean_absolute_difference_as_percent_of_the_mean_size": 5.8, "mean_absolute_difference_in_changes_between_members_as_percent_of_their_mean_size": 300.0}, "ωB97M-V on a cluster against r²SCAN+rVV10": {"on_each_member's_sign": {"agree": 2, "disagree": 0}, "on_each_pair's_order": {"agree": 1, "disagree": 0}, "mean_difference": 0.185, "mean_absolute_difference_as_percent_of_the_mean_size": 10.8, "mean_absolute_difference_in_changes_between_members_as_percent_of_their_mean_size": 75.0}}}, {"quantity": "the saddle's energy from the gas, in eV", "methods_and_checks": ["Plane-wave PAW DFT on slabs in VASP 6.6.1, with no zero-point terms. A learned potential proposed the structures, r²SCAN+rVV10 converged them, and any other method is a single point on those. Where 17 saddles from the same search were set against experiments, mostly for small molecules on silicon and metals, r²SCAN+rVV10's energy from the gas was off by 0.38 eV on average (70% of their mean size), and too low in 16. Against seven measured activation energies of eliminations from silanes, halodisilanes and germanes in the gas, r²SCAN+rVV10 with zero-point terms was off by 0.18 eV on average (8%), and missed our mark on the changes between like reactions (0.28 eV off, or about 100% of their mean size). On those molecules ωB97M-V (7%) and CCSD(T) (5%) met our marks. The highest step of one atom's removal didn't predict the measured activation energies of eight whole etches of Si and SiO₂, and missed our mark. Three of those, all by halogens or their atoms, had a stage for which no path to a stable product was found, and the other five were off by 0.8 eV on average (about 80%). These checks, and any counts of repeated searches, are from calculations in our DFT code, another code. The quickest 26 of 28 steps that were searched afresh in both codes had the same sort of outcome, though in one a search found only a part of the path. Their r²SCAN+rVV10 barriers and other energies differed by a mean 0.018 eV (under 2%), and by at most 0.05 eV but for two reaction energies (0.13 and 0.28 eV), whose searches probably found different products. The other 2 weren't compared. RPBE has no dispersion term, so can put a state that dispersion binds, as it does a large adsorbed molecule, far too high. The methods' agreement is therefore also counted without it. A value “on a cluster” is a hybrid's on the slab, corrected to the named method on a cluster that is cut from it, and so isn't independent of that hybrid's."], "members": [{"member": "H₂O", "r²SCAN+rVV10": 0.98, "HSE06-D3(BJ)": 1.18, "rev-vdW-DF2": 0.83, "RPBE": 1.59, "ωB97M-V on a cluster": 1.24}, {"member": "none", "r²SCAN+rVV10": 1.58, "HSE06-D3(BJ)": 1.73, "rev-vdW-DF2": 1.46, "RPBE": 1.78, "ωB97M-V on a cluster": 1.83}], "agreement": {"margin": 0.03, "all methods but RPBE and ωB97M-V on a cluster": {"on_each_member's_sign": {"agree": 2, "disagree": 0}, "on_each_pair's_order": {"agree": 1, "disagree": 0}}, "all methods": {"on_each_member's_sign": {"agree": 2, "disagree": 0}, "on_each_pair's_order": {"agree": 1, "disagree": 0}}, "HSE06-D3(BJ) against r²SCAN+rVV10": {"on_each_member's_sign": {"agree": 2, "disagree": 0}, "on_each_pair's_order": {"agree": 1, "disagree": 0}, "mean_difference": 0.175, "mean_absolute_difference_as_percent_of_the_mean_size": 13.7, "mean_absolute_difference_in_changes_between_members_as_percent_of_their_mean_size": 8.3}, "rev-vdW-DF2 against r²SCAN+rVV10": {"on_each_member's_sign": {"agree": 2, "disagree": 0}, "on_each_pair's_order": {"agree": 1, "disagree": 0}, "mean_difference": -0.135, "mean_absolute_difference_as_percent_of_the_mean_size": 10.5, "mean_absolute_difference_in_changes_between_members_as_percent_of_their_mean_size": 5.0}, "RPBE against r²SCAN+rVV10": {"on_each_member's_sign": {"agree": 2, "disagree": 0}, "on_each_pair's_order": {"agree": 1, "disagree": 0}, "mean_difference": 0.405, "mean_absolute_difference_as_percent_of_the_mean_size": 31.6, "mean_absolute_difference_in_changes_between_members_as_percent_of_their_mean_size": 68.3}, "ωB97M-V on a cluster against r²SCAN+rVV10": {"on_each_member's_sign": {"agree": 2, "disagree": 0}, "on_each_pair's_order": {"agree": 1, "disagree": 0}, "mean_difference": 0.255, "mean_absolute_difference_as_percent_of_the_mean_size": 19.9, "mean_absolute_difference_in_changes_between_members_as_percent_of_their_mean_size": 1.7}}}, {"quantity": "the adsorption energy, in eV", "methods_and_checks": ["Plane-wave PAW DFT on slabs in VASP 6.6.1, with no zero-point terms. A learned potential proposed the structures, r²SCAN+rVV10 converged them, and any other method is a single point on those. Where 17 saddles from the same search were set against experiments, mostly for small molecules on silicon and metals, r²SCAN+rVV10's energy from the gas was off by 0.38 eV on average (70% of their mean size), and too low in 16. Against seven measured activation energies of eliminations from silanes, halodisilanes and germanes in the gas, r²SCAN+rVV10 with zero-point terms was off by 0.18 eV on average (8%), and missed our mark on the changes between like reactions (0.28 eV off, or about 100% of their mean size). On those molecules ωB97M-V (7%) and CCSD(T) (5%) met our marks. The highest step of one atom's removal didn't predict the measured activation energies of eight whole etches of Si and SiO₂, and missed our mark. Three of those, all by halogens or their atoms, had a stage for which no path to a stable product was found, and the other five were off by 0.8 eV on average (about 80%). These checks, and any counts of repeated searches, are from calculations in our DFT code, another code. The quickest 26 of 28 steps that were searched afresh in both codes had the same sort of outcome, though in one a search found only a part of the path. Their r²SCAN+rVV10 barriers and other energies differed by a mean 0.018 eV (under 2%), and by at most 0.05 eV but for two reaction energies (0.13 and 0.28 eV), whose searches probably found different products. The other 2 weren't compared. RPBE has no dispersion term, so can put a state that dispersion binds, as it does a large adsorbed molecule, far too high. The methods' agreement is therefore also counted without it. A value “on a cluster” is a hybrid's on the slab, corrected to the named method on a cluster that is cut from it, and so isn't independent of that hybrid's."], "members": [{"member": "H₂O", "r²SCAN+rVV10": -0.71, "HSE06-D3(BJ)": -0.65, "rev-vdW-DF2": -0.66, "RPBE": -0.27, "ωB97M-V on a cluster": -0.62}, {"member": "none", "r²SCAN+rVV10": -0.15, "HSE06-D3(BJ)": -0.13, "rev-vdW-DF2": -0.13, "RPBE": 0.01, "ωB97M-V on a cluster": -0.1}], "agreement": {"margin": 0.03, "all methods but RPBE and ωB97M-V on a cluster": {"on_each_member's_sign": {"agree": 2, "disagree": 0}, "on_each_pair's_order": {"agree": 1, "disagree": 0}}, "all methods": {"on_each_member's_sign": {"agree": 1, "disagree": 0, "too_close_to_tell": 1}, "on_each_pair's_order": {"agree": 1, "disagree": 0}}, "HSE06-D3(BJ) against r²SCAN+rVV10": {"on_each_member's_sign": {"agree": 2, "disagree": 0}, "on_each_pair's_order": {"agree": 1, "disagree": 0}, "mean_difference": 0.04, "mean_absolute_difference_as_percent_of_the_mean_size": 9.3, "mean_absolute_difference_in_changes_between_members_as_percent_of_their_mean_size": 7.1}, "rev-vdW-DF2 against r²SCAN+rVV10": {"on_each_member's_sign": {"agree": 2, "disagree": 0}, "on_each_pair's_order": {"agree": 1, "disagree": 0}, "mean_difference": 0.035, "mean_absolute_difference_as_percent_of_the_mean_size": 8.1, "mean_absolute_difference_in_changes_between_members_as_percent_of_their_mean_size": 5.4}, "RPBE against r²SCAN+rVV10": {"on_each_member's_sign": {"agree": 1, "disagree": 0, "too_close_to_tell": 1}, "on_each_pair's_order": {"agree": 1, "disagree": 0}, "mean_difference": 0.3, "mean_absolute_difference_as_percent_of_the_mean_size": 69.8, "mean_absolute_difference_in_changes_between_members_as_percent_of_their_mean_size": 50.0}, "ωB97M-V on a cluster against r²SCAN+rVV10": {"on_each_member's_sign": {"agree": 2, "disagree": 0}, "on_each_pair's_order": {"agree": 1, "disagree": 0}, "mean_difference": 0.07, "mean_absolute_difference_as_percent_of_the_mean_size": 16.3, "mean_absolute_difference_in_changes_between_members_as_percent_of_their_mean_size": 7.1}}}, {"quantity": "the reaction energy, in eV"}]}